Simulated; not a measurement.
{"subject": "A step of wet etching: the Si–O bond of Si(OSiH₃)(OH)₂–OSiH₃, attacked in water by water, helped by HF, with 3 further water molecules", "context": "The cluster is a free molecule that stands for one site of SiO₂, with no lattice to hold it. The etchant is met in dilute HF. Clusters and etchants are crossed systematically, so this needn't be a workable etch, and one step's rate isn't a film's etch rate.", "cluster_smiles": "O[Si:1](O)(O[SiH3])[O:2][SiH3]", "etchant_smiles": "[OH2:3].F", "numbered_atoms": "1 is the centre, 2 leaves it, and 3 or an atom like it attacks. Protons on N, O, S and halogens are free to move, so the names are of the starting forms.", "total_charge": 0, "method": {"search": "A learned potential (OrbMol-v2), with a correction for the solvent that we fitted to DFT, searched at random for the complexes, intermediates and saddles, with protons passing directly or by way of the other molecules. It kept only paths on which the named etchant breaks the named bond, though a water may bind the centre too, and which leave the cluster's other bonds whole. So an attack by another of the molecules, on another bond or on a capping group may be faster. Most of that search ran on a quicker network that we taught to copy the potential, which then refined the lowest. All structures are closed shells, so no path by way of radicals, or of the solid's own electrons and holes, was searched.", "structures_and_vibrations": "B3LYP-D4 in PySCF, in a C-PCM continuum of water with SMD's radii (but at least 2 Å for metals), then converged the lowest candidates, followed each saddle downhill to both its ends by relaxations in short steps, and gave the vibrations, by differences of its forces. Its basis is def2-SVP on H to F, and def2-TZVP on heavier atoms without the main groups' f functions, with diffuse functions on N, chalcogens and halogens. Every structure, vibration and energy here is from DFT or beyond. ", "energies": "Final energies are single points by PySCF, in the def2-TZVPD basis with density fitting, in SMD's continuum of water at 25 °C, with SMD18's radii for Br and I and at least 2 Å for each metal. Elements past Kr have def2's scalar-relativistic core potentials, and there is no other relativity, no spin–orbit coupling and no counterpoise correction. The second continuum is C-PCM, with 1.2 times the van der Waals radii (1.32 Å for H, and at least 2.4 Å for metals) and no surface tensions. The values in a vacuum are on the same structures. There most ions with two or more negative charges don't bind their last electrons, which only the basis holds in. CCSD(T) is a composite estimate of its basis limit in a vacuum, with ωB97M-V's solvation energy added: Hartree–Fock in quadruple zeta, MP2's correlation extrapolated from triple and quadruple zeta (both by PySCF), and Psi4's DLPNO-CCSD(T) less its local MP2 in triple zeta, with its normal cut-offs, but for a tight one on pairs and looser ones on triples. The bases are jun-cc-pV(n+d)Z for H, B to F and Al to Cl, cc-pwCVnZ for the d block, and aug-cc-pwCVnZ less its highest diffuse shell for the heavier p block, with core potentials from Cu on. The d block's outer cores and the heavier p block's d shells are correlated, and other cores are frozen. On 14 small reactions of ours, the local approximation was 0.014 eV (0.6% of their mean size) from canonical CCSD(T) on average, and at most 0.04 eV (3%), and bound every complex a little too weakly.", "charges_and_bond_orders": "Charges, Wiberg's bond orders (both in intrinsic atomic orbitals) and frontier levels are ωB97M-V's in SMD. Atoms are numbered by their lines in that point's own structure, and angles are in degrees.", "free_energies": "A free energy adds to each method's energy the zero-point and thermal terms of a rigid rotor and harmonic oscillator, with Grimme's free-rotor entropy for soft modes, at 1 mol/L. Each state is the lowest arrangement that was found for it, with no symmetry number or entropy of conformers, so values are for one bond. Changes of conformer and of hydrogen bonds, the moves of protons away from an intermediate's centre or within the reactants' and products' complexes, and a metal's uptake of water are all taken to be fast.", "barriers_and_rates": "The barrier is the largest rise in free energy along the path, from the separate reactants, their complex, or any intermediate that is reached before that rise's top. B3LYP-D4, with estimated thermal terms, judges which minima off the path are so reached. But where such a minimum seemed deep enough to raise the barrier, and its way in lay within about 30 kJ/mol of that top, ωB97M-V at 25 °C settles it for all methods. Every method's barrier is along the path that is lowest by ωB97M-V, which needn't be its own lowest. Rates are Eyring's, with no tunnelling or recrossing. The continuum is that of pure water at 25 °C at every temperature, which is a rough stand-in for a hot or concentrated bath, and its own entropy is counted in the energy. Bringing molecules together costs a gas's entropy here, so a barrier from the separate reactants probably grows too fast with temperature, by roughly 15 kJ/mol in 100 K, and these rates give no reliable activation energy."}, "known_errors": "These calculations missed their check against measurements, in every method. On 31 measured rates of molecules in water, ωB97M-V's barriers are 13 kJ/mol (17%) off on average, which is over a hundredfold in rate. It orders 49 of 53 clearly different pairs of molecules' rates rightly, but its differences are about as far off as the measured ones are large. Against 19 etch rates of Si, Ge and their compounds, each taken as one site's barrier, it's 27 kJ/mol (30%) off, and orders only 16 of 21 clear pairs rightly, so it doesn't predict selectivities. Its 22 activation energies are 30 kJ/mol (51%) too low on average. No molecule tested an oxidation, fluoride's attack on Si, or any bond of Si or Ge but Si–O, and nothing tested HfO₂, ZrO₂, a low-k film or any III–V compound but AlN. For Si–O bonds, ωB97M-V's barriers are 13 kJ/mol (19%) too high on average for four methylsiloxanes with H₃O⁺ and OH⁻, but 30 (30%) too low against six etch rates of silica. Water's own path also runs in such a bath, so a barrier above water's doesn't mean that this etchant slows the step. In our own tests, three new searches in place of the one, with an earlier and less thorough way of following them up, moved 102 barriers by 4 kJ/mol (6%) on average, 13 of them by over 10, and by at most 26. Converging and vibrating the structures again in a triple-zeta basis on every atom moved 21 smaller cases' barriers by 1.2 kJ/mol (1.4%) on average, and by at most 4. The forces leave out the grid's response. Adding it, on a finer grid, moved 34 structures' free energies by 0.3 kJ/mol on average (0.4% of a typical barrier), and by at most 3.", "separate_reactants": {"about": "The zero of every level is the cluster alone at 1 mol/L, and the etchant together with its waters at 1 mol/L, each in the continuum.", "cluster": {"centre": "Si2", "centre's_charge": 1.96, "centre's_neighbours": [{"atoms": "Si2–O6", "group": "O(Si), which leaves", "length_ang": 1.619, "bond_order": 0.73, "charge": -1.02, "hydrogen_bonds_accepted": 0}, {"atoms": "Si2–O1", "group": "OH", "length_ang": 1.633, "bond_order": 0.76, "charge": -0.91, "hydrogen_bonds_accepted": 0, "angle_from_the_leaving_atom": 105}, {"atoms": "Si2–O3", "group": "OH", "length_ang": 1.636, "bond_order": 0.75, "charge": -0.91, "hydrogen_bonds_accepted": 0, "angle_from_the_leaving_atom": 112}, {"atoms": "Si2–O4", "group": "O(Si)", "length_ang": 1.619, "bond_order": 0.72, "charge": -1.02, "hydrogen_bonds_accepted": 0, "angle_from_the_leaving_atom": 111}], "highest_filled_eV": -11.099, "lowest_empty_eV": 0.637, "imaginary_modes_counted_as_real_per_cm": ["16i"]}, "etchant_with_its_waters": {"molecules": "HF + 4 H₂O", "highest_filled_eV": -11.544, "imaginary_modes_counted_as_real_per_cm": ["13i"]}}, "mechanism": "associative: the centre takes a new group, and the bond breaks afterwards", "lowest_path_found": [{"point": "the reactants' complex", "molecules": "Si₃H₈O₄ + HF + 4 H₂O", "free_energy_at_25_C_kJ_per_mol": {"ωB97M-V": 21.7, "PBE0-D3(BJ)": 17.2, "r²SCAN-D4": 13.1, "LC-ωPBE-D3(BJ)": 23.6, "ωB97M-V in C-PCM": 22.4}, "energy_without_thermal_terms_by_ωB97M-V_kJ_per_mol": -43.2, "centre": "Si2", "centre's_charge": 1.94, "centre's_neighbours": [{"atoms": "Si2–O6", "group": "O(Si), which leaves", "length_ang": 1.621, "bond_order": 0.73, "charge": -1.02, "hydrogen_bonds_accepted": 0}, {"atoms": "Si2–O1", "group": "OH", "length_ang": 1.635, "bond_order": 0.75, "charge": -0.91, "hydrogen_bonds_accepted": 1, "angle_from_the_leaving_atom": 106}, {"atoms": "Si2–O3", "group": "OH", "length_ang": 1.633, "bond_order": 0.75, "charge": -0.9, "hydrogen_bonds_accepted": 1, "angle_from_the_leaving_atom": 111}, {"atoms": "Si2–O4", "group": "O(Si)", "length_ang": 1.619, "bond_order": 0.73, "charge": -1.01, "hydrogen_bonds_accepted": 0, "angle_from_the_leaving_atom": 110}]}, {"point": "saddle 1", "what": "Between the two ends of its descents, Si2–O8 forms.", "unstable_mode_per_cm": "123i", "that_mode_mostly_changes": ["Si2–O8"], "free_energy_at_25_C_kJ_per_mol": {"ωB97M-V": 62.8, "PBE0-D3(BJ)": 68.9, "r²SCAN-D4": 63.1, "LC-ωPBE-D3(BJ)": 69.9, "ωB97M-V in C-PCM": 64.6}, "energy_without_thermal_terms_by_ωB97M-V_kJ_per_mol": -8.1, "centre": "Si2", "centre's_charge": 1.9, "centre's_neighbours": [{"atoms": "Si2–O6", "group": "O(Si), which leaves", "length_ang": 1.637, "bond_order": 0.7, "charge": -1.02, "hydrogen_bonds_accepted": 0}, {"atoms": "Si2–O1", "group": "OH", "length_ang": 1.665, "bond_order": 0.69, "charge": -0.86, "hydrogen_bonds_accepted": 1, "angle_from_the_leaving_atom": 114}, {"atoms": "Si2–O3", "group": "OH", "length_ang": 1.644, "bond_order": 0.75, "charge": -0.9, "hydrogen_bonds_accepted": 0, "angle_from_the_leaving_atom": 118}, {"atoms": "Si2–O4", "group": "O(Si)", "length_ang": 1.67, "bond_order": 0.65, "charge": -1.03, "hydrogen_bonds_accepted": 0, "angle_from_the_leaving_atom": 102}, {"atoms": "Si2–O8", "group": "OH₂", "length_ang": 2.289, "bond_order": 0.21, "charge": -0.76, "hydrogen_bonds_accepted": 0, "angle_from_the_leaving_atom": 80}]}, {"point": "intermediate 1", "what": "an adduct", "molecules": "Si₃H₁₀O₅ + HF + 3 H₂O", "free_energy_at_25_C_kJ_per_mol": {"ωB97M-V": 61.2, "PBE0-D3(BJ)": 64.7, "r²SCAN-D4": 58.0, "LC-ωPBE-D3(BJ)": 65.3, "ωB97M-V in C-PCM": 64.6}, "energy_without_thermal_terms_by_ωB97M-V_kJ_per_mol": -15.4, "centre": "Si2", "centre's_charge": 1.88, "centre's_neighbours": [{"atoms": "Si2–O6", "group": "O(Si), which leaves", "length_ang": 1.713, "bond_order": 0.59, "charge": -1.03, "hydrogen_bonds_accepted": 0}, {"atoms": "Si2–O1", "group": "OH", "length_ang": 1.684, "bond_order": 0.67, "charge": -0.87, "hydrogen_bonds_accepted": 1, "angle_from_the_leaving_atom": 94}, {"atoms": "Si2–O3", "group": "OH", "length_ang": 1.664, "bond_order": 0.72, "charge": -0.9, "hydrogen_bonds_accepted": 0, "angle_from_the_leaving_atom": 94}, {"atoms": "Si2–O4", "group": "O(Si)", "length_ang": 1.658, "bond_order": 0.67, "charge": -1.02, "hydrogen_bonds_accepted": 0, "angle_from_the_leaving_atom": 96}, {"atoms": "Si2–O8", "group": "OH₂", "length_ang": 1.951, "bond_order": 0.37, "charge": -0.72, "hydrogen_bonds_accepted": 0, "angle_from_the_leaving_atom": 179}]}, {"point": "saddle 2", "what": "Between the two ends of its descents, H21 moves from O8 to O4, H22 moves from O11 to O8 and H23 moves from O10 to F9.", "unstable_mode_per_cm": "550i", "that_mode_mostly_changes": ["O4–H21", "O8–H21"], "free_energy_at_25_C_kJ_per_mol": {"ωB97M-V": 89.9, "PBE0-D3(BJ)": 87.1, "r²SCAN-D4": 77.0, "LC-ωPBE-D3(BJ)": 88.0, "ωB97M-V in C-PCM": 98.1}, "energy_without_thermal_terms_by_ωB97M-V_kJ_per_mol": 18.0, "centre": "Si2", "centre's_charge": 1.87, "centre's_neighbours": [{"atoms": "Si2–O6", "group": "O(Si), which leaves", "length_ang": 1.658, "bond_order": 0.66, "charge": -1.01, "hydrogen_bonds_accepted": 0}, {"atoms": "Si2–O1", "group": "OH", "length_ang": 1.663, "bond_order": 0.72, "charge": -0.91, "hydrogen_bonds_accepted": 0, "angle_from_the_leaving_atom": 122}, {"atoms": "Si2–O3", "group": "OH", "length_ang": 1.681, "bond_order": 0.69, "charge": -0.88, "hydrogen_bonds_accepted": 1, "angle_from_the_leaving_atom": 117}, {"atoms": "Si2–O4", "group": "O(Si)", "length_ang": 1.85, "bond_order": 0.45, "charge": -0.91, "hydrogen_bonds_accepted": 1, "angle_from_the_leaving_atom": 88}, {"atoms": "Si2–O10", "group": "OH", "length_ang": 1.795, "bond_order": 0.51, "charge": -0.81, "hydrogen_bonds_accepted": 1, "angle_from_the_leaving_atom": 94}], "other_changing_bonds": [{"atoms": "O4–H21", "length_ang": 1.232, "bond_order": 0.39}, {"atoms": "O8–H21", "length_ang": 1.186, "bond_order": 0.44}, {"atoms": "O8–H22", "length_ang": 1.027, "bond_order": 0.65}, {"atoms": "F9–H23", "length_ang": 1.054, "bond_order": 0.5}, {"atoms": "O10–H23", "length_ang": 1.328, "bond_order": 0.32}, {"atoms": "O11–H22", "length_ang": 1.553, "bond_order": 0.18}]}, {"point": "intermediate 2", "what": "an adduct", "molecules": "Si₃H₁₀O₅ + HF + 3 H₂O", "free_energy_at_25_C_kJ_per_mol": {"ωB97M-V": 87.3, "PBE0-D3(BJ)": 89.5, "r²SCAN-D4": 82.7, "LC-ωPBE-D3(BJ)": 89.8, "ωB97M-V in C-PCM": 91.5}, "energy_without_thermal_terms_by_ωB97M-V_kJ_per_mol": 5.8, "note": "It's the same molecule as intermediate 3, but for its conformer and any protons away from the centre, with a like group named as the one that leaves. So no saddle need be crossed between them.", "centre": "Si2", "centre's_charge": 1.88, "centre's_neighbours": [{"atoms": "Si2–O6", "group": "O(Si), which leaves", "length_ang": 1.649, "bond_order": 0.68, "charge": -1.01, "hydrogen_bonds_accepted": 0}, {"atoms": "Si2–O1", "group": "OH", "length_ang": 1.665, "bond_order": 0.71, "charge": -0.88, "hydrogen_bonds_accepted": 1, "angle_from_the_leaving_atom": 119}, {"atoms": "Si2–O3", "group": "OH", "length_ang": 1.666, "bond_order": 0.71, "charge": -0.88, "hydrogen_bonds_accepted": 1, "angle_from_the_leaving_atom": 119}, {"atoms": "Si2–O4", "group": "OH(Si)", "length_ang": 1.949, "bond_order": 0.36, "charge": -0.84, "hydrogen_bonds_accepted": 0, "angle_from_the_leaving_atom": 84}, {"atoms": "Si2–O10", "group": "OH", "length_ang": 1.752, "bond_order": 0.56, "charge": -0.83, "hydrogen_bonds_accepted": 1, "angle_from_the_leaving_atom": 97}]}, {"point": "intermediate 3", "what": "an adduct", "molecules": "Si₃H₁₀O₅ + HF + 3 H₂O", "free_energy_at_25_C_kJ_per_mol": {"ωB97M-V": 87.8, "PBE0-D3(BJ)": 88.7, "r²SCAN-D4": 83.3, "LC-ωPBE-D3(BJ)": 88.7, "ωB97M-V in C-PCM": 91.2}, "energy_without_thermal_terms_by_ωB97M-V_kJ_per_mol": 9.3, "note": "It's the same molecule as intermediate 2, but for its conformer and any protons away from the centre, with a like group named as the one that leaves. So no saddle need be crossed between them.", "centre": "Si2", "centre's_charge": 1.88, "centre's_neighbours": [{"atoms": "Si2–O6", "group": "OH(Si), which leaves", "length_ang": 1.945, "bond_order": 0.36, "charge": -0.84, "hydrogen_bonds_accepted": 0}, {"atoms": "Si2–O1", "group": "OH", "length_ang": 1.716, "bond_order": 0.64, "charge": -0.94, "hydrogen_bonds_accepted": 0, "angle_from_the_leaving_atom": 178}, {"atoms": "Si2–O3", "group": "OH", "length_ang": 1.677, "bond_order": 0.68, "charge": -0.86, "hydrogen_bonds_accepted": 1, "angle_from_the_leaving_atom": 84}, {"atoms": "Si2–O4", "group": "O(Si)", "length_ang": 1.662, "bond_order": 0.66, "charge": -1.01, "hydrogen_bonds_accepted": 0, "angle_from_the_leaving_atom": 83}, {"atoms": "Si2–O11", "group": "OH", "length_ang": 1.673, "bond_order": 0.69, "charge": -0.88, "hydrogen_bonds_accepted": 1, "angle_from_the_leaving_atom": 85}]}, {"point": "saddle 3", "what": "Between the two ends of its descents, Si2–O6 breaks.", "unstable_mode_per_cm": "142i", "that_mode_mostly_changes": ["Si2–O6"], "free_energy_at_25_C_kJ_per_mol": {"ωB97M-V": 84.3, "PBE0-D3(BJ)": 88.5, "r²SCAN-D4": 83.1, "LC-ωPBE-D3(BJ)": 89.0, "ωB97M-V in C-PCM": 86.8}, "energy_without_thermal_terms_by_ωB97M-V_kJ_per_mol": 13.0, "note": "By ωB97M-V, with the thermal terms, it lies under a neighbouring minimum, and so is no barrier from that side.", "centre": "Si2", "centre's_charge": 1.91, "centre's_neighbours": [{"atoms": "Si2–O6", "group": "OH(Si), which leaves", "length_ang": 2.276, "bond_order": 0.2, "charge": -0.87, "hydrogen_bonds_accepted": 0}, {"atoms": "Si2–O1", "group": "OH", "length_ang": 1.679, "bond_order": 0.69, "charge": -0.93, "hydrogen_bonds_accepted": 0, "angle_from_the_leaving_atom": 177}, {"atoms": "Si2–O3", "group": "OH", "length_ang": 1.658, "bond_order": 0.71, "charge": -0.86, "hydrogen_bonds_accepted": 1, "angle_from_the_leaving_atom": 79}, {"atoms": "Si2–O4", "group": "O(Si)", "length_ang": 1.637, "bond_order": 0.69, "charge": -1.01, "hydrogen_bonds_accepted": 0, "angle_from_the_leaving_atom": 78}, {"atoms": "Si2–O11", "group": "OH", "length_ang": 1.656, "bond_order": 0.71, "charge": -0.88, "hydrogen_bonds_accepted": 1, "angle_from_the_leaving_atom": 80}]}, {"point": "the products' complex", "molecules": "Si₂H₆O₄ + SiH₄O + HF + 3 H₂O", "free_energy_at_25_C_kJ_per_mol": {"ωB97M-V": 38.2, "PBE0-D3(BJ)": 33.5, "r²SCAN-D4": 30.2, "LC-ωPBE-D3(BJ)": 40.1, "ωB97M-V in C-PCM": 39.3}, "energy_without_thermal_terms_by_ωB97M-V_kJ_per_mol": -29.8, "centre": "Si2", "centre's_charge": 1.94, "centre's_neighbours": [{"atoms": "Si2–O6", "group": "OH(Si), which leaves", "length_ang": 3.562, "bond_order": 0, "charge": -0.89, "hydrogen_bonds_accepted": 1}, {"atoms": "Si2–O1", "group": "OH", "length_ang": 1.65, "bond_order": 0.71, "charge": -0.88, "hydrogen_bonds_accepted": 1}, {"atoms": "Si2–O3", "group": "OH", "length_ang": 1.621, "bond_order": 0.8, "charge": -0.93, "hydrogen_bonds_accepted": 0}, {"atoms": "Si2–O4", "group": "O(Si)", "length_ang": 1.618, "bond_order": 0.73, "charge": -1.01, "hydrogen_bonds_accepted": 0}, {"atoms": "Si2–O10", "group": "OH", "length_ang": 1.636, "bond_order": 0.74, "charge": -0.91, "hydrogen_bonds_accepted": 1}]}], "barrier": {"at_25_C_kJ_per_mol": {"ωB97M-V": 89.9, "PBE0-D3(BJ)": 88.7, "r²SCAN-D4": 83.1, "LC-ωPBE-D3(BJ)": 89.0, "ωB97M-V in C-PCM": 98.1}, "range_over_the_methods_kJ_per_mol": 15.0, "that_range_as_percent_of_ωB97M-V's_barrier": 17, "by_ωB97M-V_it_runs": "from the separate reactants to saddle 2", "its_parts_by_ωB97M-V_kJ_per_mol": {"energy_in_a_vacuum": 29.6, "the_continuum": -11.6, "zero_point_energy": 6.5, "thermal_enthalpy": -6.7, "minus_T_times_entropy": 72.1}, "the_same_rise_by_the_structures'_B3LYP-D4_kJ_per_mol": 95.0}, "rates": [{"celsius": 25, "barrier_by_ωB97M-V_kJ_per_mol": 89.9, "log10_of_the_rate_per_second_with_1_mol_per_L_of_etchant": {"ωB97M-V": -3.0, "PBE0-D3(BJ)": -2.8, "r²SCAN-D4": -1.8, "LC-ωPBE-D3(BJ)": -2.8, "ωB97M-V in C-PCM": -4.4}, "log10_of_the_dilute_rate_constant_from_the_separate_reactants_by_ωB97M-V_L_per_mol_s": -3.0}, {"celsius": 80, "barrier_by_ωB97M-V_kJ_per_mol": 102.9, "log10_of_the_rate_per_second_with_1_mol_per_L_of_etchant": {"ωB97M-V": -2.4, "PBE0-D3(BJ)": -2.1, "r²SCAN-D4": -1.2, "LC-ωPBE-D3(BJ)": -2.1, "ωB97M-V in C-PCM": -3.6}}], "another_path": {"mechanism": "associative: the centre takes a new group, and the bond breaks afterwards", "points": ["the reactants' complex", "saddle 1", "intermediate 1", {"point": "saddle 4", "what": "Between the two ends of its descents, H23 moves from O10 to O12 and H28 moves from O12 to O8.", "unstable_mode_per_cm": "487i", "that_mode_mostly_changes": ["O8–H28", "O12–H28"], "free_energy_at_25_C_kJ_per_mol": {"ωB97M-V": 89.9, "PBE0-D3(BJ)": 85.8, "r²SCAN-D4": 74.3, "LC-ωPBE-D3(BJ)": 88.3, "ωB97M-V in C-PCM": 96.5}, "energy_without_thermal_terms_by_ωB97M-V_kJ_per_mol": 15.8, "note": "By ωB97M-V, with the thermal terms, it lies under a neighbouring minimum, and so is no barrier from that side.", "centre": "Si2", "centre's_charge": 1.86, "centre's_neighbours": [{"atoms": "Si2–O6", "group": "O(Si), which leaves", "length_ang": 1.841, "bond_order": 0.47, "charge": -0.96, "hydrogen_bonds_accepted": 1}, {"atoms": "Si2–O1", "group": "OH", "length_ang": 1.691, "bond_order": 0.67, "charge": -0.88, "hydrogen_bonds_accepted": 1, "angle_from_the_leaving_atom": 89}, {"atoms": "Si2–O3", "group": "OH", "length_ang": 1.671, "bond_order": 0.71, "charge": -0.91, "hydrogen_bonds_accepted": 0, "angle_from_the_leaving_atom": 90}, {"atoms": "Si2–O4", "group": "O(Si)", "length_ang": 1.666, "bond_order": 0.66, "charge": -1.01, "hydrogen_bonds_accepted": 0, "angle_from_the_leaving_atom": 88}, {"atoms": "Si2–O10", "group": "OH", "length_ang": 1.771, "bond_order": 0.54, "charge": -0.85, "hydrogen_bonds_accepted": 1, "angle_from_the_leaving_atom": 177}], "other_changing_bonds": [{"atoms": "O8–H28", "length_ang": 1.267, "bond_order": 0.37}, {"atoms": "O10–H23", "length_ang": 1.499, "bond_order": 0.2}, {"atoms": "O12–H23", "length_ang": 1.042, "bond_order": 0.63}, {"atoms": "O12–H28", "length_ang": 1.162, "bond_order": 0.47}]}, {"point": "intermediate 4", "what": "an adduct", "molecules": "Si₃H₉O₅⁻ + H₃O⁺ + HF + 2 H₂O", "free_energy_at_25_C_kJ_per_mol": {"ωB97M-V": 90.6, "PBE0-D3(BJ)": 88.1, "r²SCAN-D4": 78.3, "LC-ωPBE-D3(BJ)": 90.4, "ωB97M-V in C-PCM": 98.3}, "energy_without_thermal_terms_by_ωB97M-V_kJ_per_mol": 9.0, "centre": "Si2", "centre's_charge": 1.86, "centre's_neighbours": [{"atoms": "Si2–O6", "group": "O(Si), which leaves", "length_ang": 1.854, "bond_order": 0.46, "charge": -0.95, "hydrogen_bonds_accepted": 1}, {"atoms": "Si2–O1", "group": "OH", "length_ang": 1.703, "bond_order": 0.64, "charge": -0.86, "hydrogen_bonds_accepted": 1, "angle_from_the_leaving_atom": 88}, {"atoms": "Si2–O3", "group": "OH", "length_ang": 1.671, "bond_order": 0.72, "charge": -0.91, "hydrogen_bonds_accepted": 0, "angle_from_the_leaving_atom": 90}, {"atoms": "Si2–O4", "group": "O(Si)", "length_ang": 1.667, "bond_order": 0.65, "charge": -1.01, "hydrogen_bonds_accepted": 0, "angle_from_the_leaving_atom": 87}, {"atoms": "Si2–O10", "group": "OH", "length_ang": 1.747, "bond_order": 0.57, "charge": -0.89, "hydrogen_bonds_accepted": 1, "angle_from_the_leaving_atom": 177}]}, {"point": "saddle 5", "what": "Between the two ends of its descents, H27 moves from O8 to O6.", "unstable_mode_per_cm": "377i", "that_mode_mostly_changes": ["O8–H27", "O6–H27"], "free_energy_at_25_C_kJ_per_mol": {"ωB97M-V": 90.6, "PBE0-D3(BJ)": 88.4, "r²SCAN-D4": 82.3, "LC-ωPBE-D3(BJ)": 89.4, "ωB97M-V in C-PCM": 93.3}, "energy_without_thermal_terms_by_ωB97M-V_kJ_per_mol": 15.3, "note": "By ωB97M-V, with the thermal terms, it lies under a neighbouring minimum, and so is no barrier from that side.", "centre": "Si2", "centre's_charge": 1.88, "centre's_neighbours": [{"atoms": "Si2–O6", "group": "OH(Si), which leaves", "length_ang": 1.848, "bond_order": 0.44, "charge": -0.88, "hydrogen_bonds_accepted": 0}, {"atoms": "Si2–O1", "group": "OH", "length_ang": 1.78, "bond_order": 0.55, "charge": -0.84, "hydrogen_bonds_accepted": 1, "angle_from_the_leaving_atom": 178}, {"atoms": "Si2–O3", "group": "OH", "length_ang": 1.674, "bond_order": 0.69, "charge": -0.87, "hydrogen_bonds_accepted": 1, "angle_from_the_leaving_atom": 88}, {"atoms": "Si2–O4", "group": "O(Si)", "length_ang": 1.663, "bond_order": 0.66, "charge": -1.01, "hydrogen_bonds_accepted": 0, "angle_from_the_leaving_atom": 86}, {"atoms": "Si2–O11", "group": "OH", "length_ang": 1.677, "bond_order": 0.69, "charge": -0.87, "hydrogen_bonds_accepted": 1, "angle_from_the_leaving_atom": 88}], "other_changing_bonds": [{"atoms": "O6–H27", "length_ang": 1.157, "bond_order": 0.46}, {"atoms": "O8–H27", "length_ang": 1.267, "bond_order": 0.37}]}, "intermediate 3", "saddle 3", "the products' complex"], "barrier_at_25_C_kJ_per_mol": {"ωB97M-V": 90.6, "PBE0-D3(BJ)": 88.7, "r²SCAN-D4": 83.1, "LC-ωPBE-D3(BJ)": 90.4, "ωB97M-V in C-PCM": 98.3}}, "net_reaction": {"about": "That bond's reaction with the neutral reagent, between separate molecules in the continuum with no explicit water, each at 1 mol/L but for water, which is pure. Against eight measured equilibria, ωB97M-V's net reactions are 28 kJ/mol (109%) too favourable for the four in which HF replaces a borate's OH, and 6 (47%) off on average for the rest.", "smiles": "O + O[Si](O)(O[SiH3])O[SiH3] >> O[SiH3] + O[Si](O)(O)O[SiH3]", "free_energy_at_25_C_kJ_per_mol": {"ωB97M-V": 6.2, "PBE0-D3(BJ)": 7.0, "r²SCAN-D4": 5.2, "LC-ωPBE-D3(BJ)": 8.9, "CCSD(T)": 8.4, "ωB97M-V in C-PCM": 6.6}, "energy_without_thermal_terms_by_ωB97M-V_kJ_per_mol": 19.2}, "other_saddles_or_held_points": {"about": "These are the structures' own B3LYP-D4 energies, with no thermal terms, above the reactants' complex. None is on the paths above.", "list": [{"between": ["the reactants' complex", "intermediate 4"], "is_a_saddle": true, "energy_kJ_per_mol": 72.6, "changing_bonds_ang": ["Si–O 1.95", "F–H 1.24", "O–H 1.12"]}, {"between": ["intermediate 4", "intermediate 2"], "is_a_saddle": true, "energy_kJ_per_mol": 73.8, "changing_bonds_ang": ["O–H 1.24", "O–H 1.18"]}, {"between": ["the products' complex", "intermediate 4"], "is_a_saddle": true, "energy_kJ_per_mol": 77.1, "changing_bonds_ang": ["Si–O 1.88", "O–H 1.25", "O–H 1.17"]}, {"between": ["the products' complex", "intermediate 1"], "is_a_saddle": true, "energy_kJ_per_mol": 86.0, "changing_bonds_ang": ["Si–O 2.08", "O–H 1.03", "O–H 1.55", "O–H 1.22", "O–H 1.53", "O–H 1.03", "O–H 1.19"]}]}, "starts_in_the_search": 9008, "series": ["Si–OSiH₃, with OH or OSiH₃ on the centre, in which what changes is the number of OSiH₃ groups on the centre", "Si(OSiH₃)–OSiH₃, with OH or F on the centre, in which what changes is the number of F groups on the centre", "Si(OSiH₃)(OH)₂–OSiH₃ with each etchant"], "structures_ang": {"the separate cluster": ["O -2.441 0.734 0.450", "Si -0.810 0.674 0.385", "O -0.113 2.071 0.872", "O -0.294 0.429 -1.129", "Si 0.935 0.482 -2.228", "O -0.396 -0.566 1.340", "Si 0.429 -1.984 1.510", "H -2.897 1.464 0.005", "H -0.295 2.407 1.763", "H 0.892 1.777 -2.947", "H 2.237 0.339 -1.533", "H 0.745 -0.633 -3.183", "H 1.373 -1.848 2.644", "H 1.174 -2.278 0.263", "H -0.540 -3.069 1.789"], "the reactants' complex": ["O 1.038 0.268 -0.826", "Si 0.391 -0.794 0.236", "O -0.984 -0.219 0.905", "O -0.009 -2.195 -0.471", "Si 0.331 -3.783 -0.752", "O 1.524 -1.047 1.368", "Si 3.120 -1.041 1.783", "O 1.537 2.773 0.368", "F -0.524 1.252 -2.705", "O -1.087 2.478 0.975", "O -2.346 1.971 -1.381", "O -3.333 -0.400 -0.576", "H -2.576 -0.495 0.044", "H -1.044 0.761 1.055", "H 0.769 -3.940 -2.159", "H 1.407 -4.234 0.162", "H -0.898 -4.574 -0.517", "H 3.234 -1.617 3.142", "H 3.894 -1.860 0.820", "H 3.634 0.349 1.778", "H 1.525 1.923 -0.122", "H -1.946 2.282 -0.528", "H -0.143 2.745 0.821", "H -1.415 3.010 1.716", "H 0.483 0.594 -1.580", "H -1.372 1.595 -2.113", "H -2.835 1.138 -1.132", "H -4.124 -0.387 -0.015", "H 1.749 3.446 -0.297"], "saddle 1": ["O 0.488 -0.745 -0.911", "Si 1.147 0.224 0.272", "O 2.016 1.550 -0.164", "O 2.412 -0.760 0.741", "Si 3.996 -0.653 1.149", "O 0.265 0.305 1.649", "Si 0.216 -0.516 3.078", "O -0.556 1.588 -0.421", "F -2.841 -0.607 -3.178", "O -1.035 1.519 -3.121", "O -2.888 0.620 0.713", "O -2.097 -1.434 -1.016", "H 1.025 -1.533 -1.093", "H 1.494 2.321 -0.427", "H 4.216 0.411 2.162", "H 4.831 -0.357 -0.043", "H 4.410 -1.958 1.718", "H 1.494 -0.365 3.814", "H -0.888 0.060 3.878", "H -0.042 -1.957 2.837", "H -0.735 1.572 -1.394", "H -1.405 1.330 0.011", "H -1.123 -1.227 -0.955", "H -1.444 2.333 -3.450", "H -1.713 0.825 -3.252", "H -3.706 1.034 0.399", "H -2.795 -0.196 0.177", "H -2.554 -0.993 -2.289", "H -2.189 -2.392 -0.885"], "intermediate 1": ["O 0.488 -0.627 -0.891", "Si 0.789 0.319 0.470", "O 1.575 1.778 0.318", "O -0.045 -0.058 1.852", "Si 0.302 -1.022 3.141", "O 2.217 -0.529 0.891", "Si 3.765 -0.161 1.259", "O -0.838 1.274 -0.023", "F -2.404 -0.001 -3.627", "O -1.055 2.148 -2.520", "O -3.064 -0.145 0.363", "O -1.865 -1.467 -1.774", "H 1.180 -1.291 -1.034", "H 1.022 2.553 0.146", "H 1.506 -0.551 3.867", "H 0.503 -2.431 2.724", "H -0.865 -0.952 4.053", "H 4.439 -1.408 1.701", "H 4.498 0.375 0.082", "H 3.856 0.835 2.358", "H -0.902 1.599 -0.971", "H -1.692 0.791 0.174", "H -0.956 -1.202 -1.445", "H -0.189 2.237 -2.948", "H -1.513 1.440 -3.020", "H -3.875 0.316 0.098", "H -2.861 -0.756 -0.378", "H -2.190 -0.653 -2.879", "H -1.826 -2.413 -1.987"], "saddle 2": ["O -0.641 0.139 1.308", "Si 0.559 -0.236 0.219", "O 0.766 0.660 -1.187", "O -0.616 -1.308 -0.726", "Si -0.357 -2.918 -1.088", "O 1.522 -1.572 0.410", "Si 2.659 -2.199 1.419", "O -2.637 -0.235 -1.506", "F 0.811 2.976 1.790", "O 1.637 0.827 1.183", "O -1.588 2.088 -1.767", "O -1.629 3.439 0.618", "H -1.721 4.400 0.534", "H 1.401 1.387 -1.102", "H -1.550 -3.323 -1.873", "H 0.852 -3.106 -1.918", "H -0.286 -3.751 0.132", "H 2.920 -3.589 0.980", "H 3.916 -1.414 1.344", "H 2.169 -2.203 2.819", "H -1.661 -0.787 -1.120", "H -2.355 0.748 -1.609", "H 1.187 2.027 1.528", "H 2.550 0.912 0.870", "H -1.490 -0.297 1.152", "H -1.653 2.616 -0.930", "H -0.693 1.686 -1.713", "H -0.753 3.304 1.044", "H -3.316 -0.270 -0.812"], "intermediate 2": ["O -0.770 -0.006 1.269", "Si 0.542 0.045 0.244", "O 0.489 0.943 -1.158", "O -0.352 -1.386 -0.731", "Si 0.209 -2.975 -0.838", "O 1.752 -1.059 0.431", "Si 3.048 -1.382 1.397", "O -2.596 -0.798 -1.746", "F 0.085 3.359 1.759", "O 1.301 1.341 1.147", "O -1.213 3.188 -0.798", "O -3.026 1.207 -0.008", "H -2.387 0.760 0.585", "H 0.196 0.481 -1.957", "H 1.466 -3.032 -1.609", "H 0.373 -3.555 0.510", "H -0.862 -3.691 -1.569", "H 2.633 -1.413 2.820", "H 3.569 -2.709 0.997", "H 4.099 -0.353 1.211", "H -1.275 -1.165 -1.160", "H -2.493 -0.482 -2.657", "H 0.595 2.519 1.520", "H 2.142 1.657 0.783", "H -0.688 0.547 2.060", "H -0.576 2.483 -1.044", "H -0.889 3.484 0.073", "H -2.513 1.989 -0.324", "H -2.861 0.000 -1.209"], "intermediate 3": ["O 0.271 -2.678 1.056", "Si -0.109 -1.155 0.361", "O 1.403 -0.453 0.548", "O -0.518 -1.691 -1.158", "Si -0.867 -3.115 -1.910", "O -0.603 0.570 -0.388", "Si -1.114 0.796 -1.978", "O -0.496 2.650 1.044", "F 2.056 3.513 0.507", "O 2.642 1.528 -0.718", "O -1.302 -0.847 1.492", "O -0.998 1.247 3.311", "H 0.992 -3.179 0.650", "H 2.043 -1.008 1.017", "H -2.028 -3.776 -1.266", "H 0.302 -4.028 -1.872", "H -1.196 -2.791 -3.317", "H -0.060 0.414 -2.939", "H -1.349 2.257 -2.068", "H -2.379 0.083 -2.244", "H -0.590 2.288 1.961", "H 0.406 3.027 0.977", "H 2.313 2.677 -0.037", "H 2.143 0.769 -0.302", "H 2.347 1.574 -1.641", "H -1.429 -1.595 2.097", "H -0.540 1.420 0.211", "H -0.238 1.044 3.878", "H -1.101 0.459 2.729"], "saddle 3": ["O 0.385 -2.804 1.210", "Si -0.005 -1.341 0.485", "O 1.397 -0.472 0.659", "O -0.355 -1.769 -1.056", "Si -0.688 -3.098 -1.974", "O -0.625 0.650 -0.427", "Si -1.094 0.792 -2.014", "O -0.545 2.790 1.069", "F 2.049 3.546 0.450", "O 2.623 1.497 -0.686", "O -1.260 -0.938 1.487", "O -0.805 1.191 3.275", "H 1.106 -3.324 0.828", "H 2.077 -0.920 1.187", "H -1.946 -3.733 -1.514", "H 0.423 -4.077 -1.879", "H -0.836 -2.639 -3.373", "H -2.289 -0.036 -2.293", "H 0.005 0.415 -2.932", "H -1.436 2.220 -2.237", "H -0.593 2.354 1.954", "H 0.366 3.135 0.981", "H 2.296 2.689 -0.052", "H 2.111 0.757 -0.263", "H 2.361 1.510 -1.621", "H -1.497 -1.652 2.100", "H -0.595 1.484 0.143", "H -1.022 0.426 2.696", "H -1.606 1.346 3.799"], "the products' complex": ["O 0.571 0.771 1.340", "Si 0.123 -0.773 0.968", "O 1.161 -1.883 1.530", "O -1.338 -1.051 1.607", "Si -2.611 -2.056 1.902", "O -1.634 1.009 -1.567", "Si -3.072 1.238 -0.764", "O 3.629 -1.655 0.497", "F 0.079 2.990 -1.941", "O 0.097 -0.831 -0.666", "O 1.873 2.184 -0.610", "O 2.622 -0.220 -1.656", "H 1.704 -0.546 -1.512", "H 2.104 -1.832 1.208", "H -2.251 -3.002 2.984", "H -2.953 -2.810 0.673", "H -3.759 -1.223 2.321", "H -3.987 2.090 -1.564", "H -2.846 1.872 0.557", "H -3.653 -0.111 -0.589", "H 3.433 -1.132 -0.316", "H 4.212 -1.091 1.027", "H -1.051 1.791 -1.742", "H -0.531 -0.196 -1.104", "H 0.628 1.045 2.268", "H 0.899 2.640 -1.352", "H 1.441 1.765 0.175", "H 2.834 -0.402 -2.584", "H 2.276 1.417 -1.091"], "saddle 4": ["O 0.734 -1.146 -0.620", "Si -0.518 -0.042 -0.346", "O -0.636 0.811 1.086", "O -1.597 0.218 -1.589", "Si -3.176 -0.058 -1.944", "O 0.532 1.289 -1.062", "Si 0.148 2.214 -2.383", "O 1.695 -2.035 1.763", "F 2.577 1.721 0.116", "O -1.488 -1.309 0.421", "O 2.791 0.294 2.452", "O -0.564 -2.144 2.625", "H -0.716 -1.496 3.334", "H -0.212 1.679 1.063", "H -4.061 0.478 -0.881", "H -3.469 0.634 -3.221", "H -3.440 -1.510 -2.107", "H -1.101 2.986 -2.185", "H 0.052 1.413 -3.626", "H 1.270 3.177 -2.536", "H 1.451 -1.824 0.822", "H 3.730 0.262 2.688", "H -1.036 -1.783 1.769", "H -1.585 -2.111 -0.114", "H 1.464 -0.785 -1.143", "H 2.750 0.828 1.628", "H 1.699 1.542 -0.403", "H 0.554 -2.101 2.310", "H 2.151 -1.201 2.083"], "intermediate 4": ["O 0.719 -1.111 -0.553", "Si -0.565 -0.017 -0.320", "O -0.715 0.875 1.084", "O -1.592 0.231 -1.610", "Si -3.158 -0.080 -1.998", "O 0.517 1.307 -1.034", "Si 0.171 2.208 -2.382", "O 1.685 -1.991 1.683", "F 2.521 1.751 0.191", "O -1.527 -1.268 0.430", "O 2.842 0.180 2.380", "O -0.612 -2.173 2.776", "H -0.766 -1.525 3.481", "H -0.300 1.747 1.043", "H -4.078 0.449 -0.961", "H -3.434 0.597 -3.287", "H -3.391 -1.537 -2.155", "H -1.083 2.985 -2.234", "H 0.111 1.385 -3.613", "H 1.297 3.168 -2.520", "H 1.346 -1.734 0.756", "H 3.794 0.091 2.544", "H -1.061 -1.800 1.963", "H -1.593 -2.081 -0.090", "H 1.453 -0.750 -1.075", "H 2.761 0.772 1.597", "H 1.650 1.565 -0.355", "H 0.823 -2.092 2.245", "H 2.184 -1.151 2.015"], "saddle 5": ["O 0.438 -2.194 0.929", "Si -0.012 -0.655 0.155", "O 1.600 -0.222 0.034", "O -0.778 -1.375 -1.133", "Si -0.951 -2.844 -1.853", "O -0.432 0.948 -0.662", "Si -1.242 1.075 -2.129", "O 0.196 3.019 0.428", "F 2.269 -3.733 0.429", "O -1.116 2.323 2.645", "O -0.941 -0.156 1.458", "O 2.738 2.239 0.569", "H -0.292 -2.736 1.264", "H 2.219 -0.864 0.411", "H -1.560 -3.821 -0.918", "H 0.362 -3.358 -2.312", "H -1.844 -2.654 -3.019", "H -0.480 0.455 -3.232", "H -1.320 2.538 -2.363", "H -2.613 0.531 -2.050", "H -0.254 2.939 1.315", "H 1.174 2.896 0.587", "H 1.519 -3.097 0.619", "H -1.154 1.419 2.249", "H -2.035 2.630 2.675", "H -0.916 -0.759 2.216", "H -0.132 1.939 -0.149", "H 2.407 1.327 0.388", "H 3.147 2.193 1.447"]}, "run_times": ["search by a learned potential (OrbMol-v2) plus a model of solvation (29 atoms): 809 s on 32 vCPUs (AMD EPYC).", "convergence of saddles, with the descents to their ends, by B3LYP-D4 in C-PCM water, in PySCF, 9 runs (29 atoms): 345 to 828 s each on 8 vCPUs (AMD EPYC, Intel Xeon).", "relaxation of the lowest candidates by B3LYP-D4 in C-PCM water, in PySCF, 6 runs (29 atoms): 113 to 1,151 s each on 8 vCPUs (AMD EPYC, Intel Xeon).", "vibrations by B3LYP-D4 in C-PCM water, in PySCF, 11 runs (29 atoms): 508 to 775 s each on 32 vCPUs (AMD EPYC, Intel Xeon).", "def2-TZVPD single points in PySCF, in four functionals in SMD water, and in ωB97M-V also in C-PCM and a vacuum, 13 runs (29 atoms): 474 to 786 s each on 8 vCPUs (AMD EPYC, Intel Xeon).", "search by a learned potential (OrbMol-v2) plus a model of solvation, 4 runs (12 to 15 atoms): 74 to 386 s each on 16 vCPUs (AMD EPYC, Intel Xeon).", "relaxation of the lowest candidates by B3LYP-D4 in C-PCM water, in PySCF, 6 runs (3 to 15 atoms): 17 to 315 s each on 4 vCPUs (AMD EPYC, Intel Xeon).", "vibrations by B3LYP-D4 in C-PCM water, in PySCF (15 atoms): 145 s on 16 vCPUs (AMD EPYC).", "vibrations by B3LYP-D4 in C-PCM water, in PySCF, 5 runs (3 to 14 atoms): 7 to 233 s each on 4 vCPUs (AMD EPYC).", "def2-TZVPD single points in PySCF, in four functionals in SMD water, and in ωB97M-V also in C-PCM and a vacuum, 6 runs (3 to 15 atoms): 18 to 253 s each on 4 vCPUs (AMD EPYC).", "search by a learned potential (OrbMol-v2) plus a model of solvation, 2 runs (3 to 6 atoms): 10 to 18 s each on 4 vCPUs (AMD EPYC)."]}